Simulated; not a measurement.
{"formula": "Ca2ZnSi", "space_group": "P2_1/m", "property": "Bader charges", "method": {"name": "r²SCAN, with Bader's analysis of the density", "program": "our DFT code", "known_error": "In our tests on over 100 crystals, our DFT code's and VASP's mean charges of an element differed by 0.01 e in the median, and by about 0.3 e at most, in perchlorates, where our DFT code's match a calculation with all the electrons."}, "notes": ["A Bader charge is not an oxidation state: in a salt it's usually smaller, and in an alloy it also counts how the atoms share the space.", "Our own script averages the atoms' charges, and gives any maximum of the density on a bond between two like atoms of a non-metal or metalloid to those atoms.", "Electrons between the atoms, as in an electride, count as an atom's unless the density has a maximum there."], "caution": "The crystal's structure or ground state is in some doubt; see the notes after the results.", "structure": {"cell": {"a": 6.077, "b": 4.239, "c": 8.151, "beta": 109.82}, "sites": [["Ca", "2e", 0.2032, 0.25, 0.4217], ["Ca", "2e", 0.218, 0.25, 0.933], ["Zn", "2e", 0.619, 0.25, 0.7757], ["Si", "2e", 0.6378, 0.25, 0.2861]], "relaxed_in": "r²SCAN", "starting_structure": "a calculated one from the Alexandria database"}, "values": {"mean_charges_e": {"Ca": 1.34, "Zn": -0.9, "Si": -1.79}, "mean_basin_volumes_Å3": {"Ca": 15.7, "Zn": 30.0, "Si": 37.4}}, "ground_state": {"method": "r²SCAN", "program": "our DFT code", "energy_above_hull_meV_per_atom": 27, "magnetic_order": "none"}, "notes_on_the_results": {"notes": ["The remaining notes are on the crystal's structure and ground state.", "The ground state's bands, in r²SCAN, touch or overlap only slightly, and that functional can close a real gap."]}, "run_times": {"this_property": ["Our DFT code, r²SCAN single point with Bader charges (8 atoms, 480 k-points): 11 s on 16 vCPUs (AMD EPYC)."]}}